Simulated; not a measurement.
{"material": "amorphous SiO₂/largely crystalline HfO₂ with an oxide layer of Ge", "family": "dipole layers between amorphous silica and largely crystalline hafnia", "design": {"dopant": "Ge", "codopant": null, "share": 50}, "added_cations_1e14_per_cm2": {"Ge": 7.26}, "method": "Learned potentials made this structure. NEP89 quenched the two films, and PET-MAD relaxed them, and then, with every mass set to 25 u, melted the middle of the stack at 5000 K, held it at 3200 K for 4.5 ps, cooled it to 1400 K in 9 ps and then to 100 K, and relaxed it. r²SCAN at 500 eV (PAW, Γ point, dipole correction) then relaxed it for up to 12 steps, towards 0.12 eV/Å. Atoms tagged 0 stayed where the potentials put them, and those tagged 2 moved as one body. The undoped stacks' and crystalline oxides' values were calculated beforehand in the DFT code, with the same PAW files. A threshold shift is the vacuum step of a blank, which is the same stack with a layer of HfO₂, less this stack's.", "check_against_measurements": "This method missed its check: for six elements, differences between mean shifts were 0.32 V off, where 0.25 was allowed and predicting no change gives 0.44. That supports a large change's direction, and not its size. The other quantities are unchecked. No measured shift was compared for Ge.", "limits": "There is no silicon channel, gate metal or fixed charge, and the layer was put at the interface by hand. The potentials have no explicit long-range electrostatics. PET-MAD's energies favour large dipoles more than r²SCAN's do, so it probably exaggerates differences between layers. The slab's free faces can set its gap. The melt's height is fixed by an assumed volume for each oxide, which the added thickness mostly repeats.", "note": "This is one small glass. Its step scatters from glass to glass by 0.6 to 1.2 V, depending on the layer, so only the mean of many is a prediction. A state's shares are as the DFT code divides it among the atoms, and another division would give other shares.", "zero_of_the_shifts": "The blank only adds HfO₂ to HfO₂, which should shift nothing, yet its vacuum step lies 0.26 ± 0.05 V from that of the stack with no layer, for an unknown cause. So the zero of these shifts is unsure by about that much, and those from the blank were mostly more negative than the measured ones.", "threshold_shift_of_all_cells_V": {"mean": 0.011, "standard_error": 0.078, "cells": 122, "mean_from_the_stack_with_no_layer": 0.277}, "r2SCAN": {"vacuum_step_hafnia_less_silica_eV": -2.107, "slab_gap_eV": 4.214, "highest_filled_state_shares": {"O": 0.96, "Si": 0.0, "Hf": 0.02, "Ge": 0.02}, "lowest_empty_state_shares": {"O": 0.39, "Si": 0.0, "Hf": 0.61, "Ge": 0.0}, "threshold_shift_V": 0.936, "largest_force_left_eV_per_angstrom": 0.073, "dopants": {"Ge": {"effective_coordination_number": 3.98, "oxygen_bond_angstrom": 1.751, "share_of_its_oxygens_on_Si": 0.28, "share_of_its_oxygens_on_Hf": 0.44}}, "Si_O_Si_bridges": 44, "oxygens_on_one_Si": 8, "O_O_bonds": 0}, "structure_from_the_learned_potentials": {"cell_angstrom": [10.5, 10.5, 29.0], "elements": "O O O O O Si Si O O O O O O O Si O O Si O O O Si Si Si Si O O Si O O O Si O Si O O O O O O O Si O O O Si O Si O O Si Si O O Si O Si O O Si Si O O O Si O Si O O Si O Si Hf Hf Hf Hf Hf O O O O Hf O O Hf O Hf Hf Hf O O O O Hf O Hf O O O O O O O O O O O O O O O Hf Hf O Hf O Hf O O O Hf O Hf O O O O Hf O Hf O Hf Hf Hf O O O O O O O O O Hf O O O O Ge O Ge Ge Ge Ge O O O O Ge O O O O Ge Ge O O O", "tags": "111011110011111000011110100010110000011011011000010000010010110001100001212121212122212122111222111222212211211212212212111122111111212212212211111111111111111111111111", "positions_angstrom": [[3.423, 8.998, 12.869], [2.468, 8.0, 10.562], [2.339, 4.542, 9.928], [6.349, 4.383, 5.719], [7.108, 8.837, 9.369], [3.524, 7.814, 11.776], [4.219, 5.123, 12.662], [5.514, 5.32, 11.66], [3.03, 7.819, 6.071], [0.044, 4.913, 8.449], [10.455, 0.358, 9.829], [7.957, 3.869, 12.238], [8.341, 9.383, 11.732], [7.169, 5.23, 14.464], [1.271, 0.706, 10.717], [4.617, 9.996, 6.24], [5.6, 1.878, 5.725], [1.66, 4.864, 8.506], [2.139, 3.711, 7.473], [3.23, 6.389, 12.472], [7.608, 6.989, 11.209], [8.247, 4.178, 13.827], [2.485, 9.058, 9.339], [7.954, 4.515, 5.983], [6.072, 6.588, 10.814], [3.749, 8.804, 8.42], [10.024, 2.492, 7.405], [2.183, 3.877, 5.852], [6.573, 2.774, 10.034], [4.959, 3.397, 7.798], [9.191, 0.08, 13.811], [7.927, 2.843, 10.955], [3.728, 3.622, 5.422], [8.817, 10.15, 6.119], [9.662, 0.844, 5.388], [1.021, 2.878, 5.257], [1.15, 9.013, 8.418], [9.684, 4.949, 13.936], [6.188, 6.436, 9.19], [2.187, 6.271, 7.91], [1.296, 5.854, 15.595], [2.89, 3.234, 10.735], [5.723, 0.973, 8.198], [9.586, 8.316, 9.78], [2.563, 0.042, 9.981], [6.803, 7.678, 8.27], [1.872, 5.429, 5.444], [10.202, 9.527, 8.902], [5.679, 7.827, 7.101], [1.594, 2.272, 10.915], [5.149, 3.364, 6.171], [10.038, 2.383, 5.777], [9.385, 9.998, 7.62], [8.171, 4.303, 7.598], [5.798, 0.552, 6.616], [4.036, 2.409, 9.945], [9.48, 3.697, 8.347], [8.848, 3.365, 5.237], [8.165, 1.424, 11.692], [4.233, 8.568, 6.906], [8.166, 8.369, 10.553], [9.084, 3.217, 9.854], [7.244, 10.468, 6.236], [8.555, 5.945, 5.466], [9.135, 7.288, 6.186], [3.472, 3.778, 12.153], [5.36, 2.374, 9.014], [8.223, 7.359, 7.545], [0.26, 7.228, 6.364], [1.817, 6.752, 6.399], [8.934, 8.699, 5.384], [8.057, 0.14, 12.657], [0.975, 1.387, 23.327], [7.009, 4.957, 19.86], [3.569, 3.137, 22.242], [1.69, 8.27, 19.597], [8.818, 6.637, 22.219], [5.936, 6.583, 19.684], [2.453, 4.886, 21.946], [8.151, 10.167, 19.921], [7.698, 4.888, 21.934], [4.199, 2.827, 18.236], [4.94, 3.141, 23.715], [7.382, 10.131, 23.752], [6.234, 1.386, 23.338], [2.943, 6.66, 20.165], [3.57, 6.639, 22.239], [6.846, 2.081, 16.109], [8.816, 10.137, 22.218], [2.126, 3.135, 23.763], [3.372, 1.61, 16.594], [5.824, 3.292, 19.456], [5.476, 8.776, 17.886], [6.235, 4.887, 23.335], [10.184, 3.137, 23.694], [0.979, 4.884, 23.329], [2.695, 8.932, 18.098], [0.062, 1.091, 18.63], [4.549, 5.072, 14.251], [4.979, 1.393, 21.757], [4.98, 8.387, 21.755], [7.383, 6.637, 23.75], [2.125, 6.637, 23.756], [5.617, 10.225, 19.978], [7.699, 8.386, 21.931], [10.226, 1.39, 21.737], [8.311, 3.016, 20.181], [0.187, 3.583, 16.89], [10.227, 8.391, 21.739], [5.046, 7.802, 11.2], [3.212, 1.111, 18.87], [6.236, 8.384, 23.334], [9.388, 6.714, 18.335], [7.383, 3.138, 23.752], [0.978, 8.388, 23.326], [2.738, 4.352, 17.763], [3.568, 10.14, 22.238], [4.939, 10.14, 23.71], [8.454, 6.627, 20.162], [2.124, 10.138, 23.759], [4.052, 10.229, 17.474], [0.734, 6.218, 18.894], [6.766, 1.374, 19.659], [7.108, 0.152, 15.966], [10.185, 6.638, 23.693], [4.939, 6.639, 23.715], [8.386, 4.812, 18.338], [6.547, 8.494, 19.826], [1.735, 10.073, 20.431], [2.025, 4.917, 19.69], [7.821, 8.198, 18.006], [9.57, 3.072, 18.465], [8.816, 3.138, 22.219], [1.588, 1.467, 19.93], [2.451, 1.389, 21.944], [10.227, 4.885, 21.741], [3.197, 3.225, 20.106], [2.454, 8.391, 21.946], [4.977, 4.892, 21.756], [5.597, 1.3, 17.886], [10.183, 10.143, 23.692], [7.698, 1.386, 21.94], [1.379, 9.851, 14.785], [9.269, 10.145, 18.116], [6.645, 8.218, 15.086], [5.373, 2.073, 14.727], [8.137, 2.894, 14.831], [9.692, 9.647, 16.315], [6.058, 9.88, 14.799], [3.093, 1.238, 13.516], [10.185, 6.273, 14.975], [5.776, 5.071, 15.491], [3.636, 2.091, 14.926], [10.175, 9.423, 14.683], [1.064, 10.451, 12.132], [4.452, 9.905, 15.494], [9.207, 6.557, 16.375], [10.162, 7.776, 14.057], [2.288, 10.221, 13.36], [0.632, 3.376, 19.713], [8.117, 1.651, 17.933], [5.839, 6.257, 16.775], [6.533, 10.45, 13.231], [6.509, 7.857, 16.785], [1.656, 4.273, 16.263], [10.315, 8.585, 18.821], [5.578, 3.734, 16.665], [2.531, 3.482, 14.986]]}, "structure_after_r2SCAN": {"cell_angstrom": [10.5, 10.5, 29.0], "elements": "O O O O O Si Si O O O O O O O Si O O Si O O O Si Si Si Si O O Si O O O Si O Si O O O O O O O Si O O O Si O Si O O Si Si O O Si O Si O O Si Si O O O Si O Si O O Si O Si Hf Hf Hf Hf Hf O O O O Hf O O Hf O Hf Hf Hf O O O O Hf O Hf O O O O O O O O O O O O O O O Hf Hf O Hf O Hf O O O Hf O Hf O O O O Hf O Hf O Hf Hf Hf O O O O O O O O O Hf O O O O Ge O Ge Ge Ge Ge O O O O Ge O O O O Ge Ge O O O", "tags": "111011110011111000011110100010110000011011011000010000010010110001100001212121212122212122111222111222212211211212212212111122111111212212212211111111111111111111111111", "positions_angstrom": [[3.409, 9.012, 12.856], [2.428, 8.046, 10.549], [2.349, 4.541, 9.921], [6.349, 4.383, 5.719], [7.097, 8.844, 9.362], [3.488, 7.841, 11.742], [4.154, 5.166, 12.598], [5.468, 5.35, 11.636], [3.03, 7.819, 6.071], [0.044, 4.913, 8.449], [10.436, 0.37, 9.811], [7.897, 3.953, 12.134], [8.288, 9.424, 11.709], [7.101, 5.409, 14.289], [1.252, 0.714, 10.692], [4.617, 9.996, 6.24], [5.6, 1.878, 5.725], [1.66, 4.864, 8.506], [2.139, 3.711, 7.473], [3.151, 6.408, 12.388], [7.575, 7.02, 11.22], [8.191, 4.343, 13.691], [2.482, 9.088, 9.322], [7.954, 4.515, 5.983], [6.045, 6.616, 10.805], [3.749, 8.804, 8.42], [10.024, 2.492, 7.405], [2.183, 3.877, 5.852], [6.537, 2.869, 9.969], [4.959, 3.397, 7.798], [9.099, 0.28, 13.69], [7.883, 2.917, 10.876], [3.728, 3.622, 5.422], [8.817, 10.15, 6.119], [9.662, 0.844, 5.388], [1.021, 2.878, 5.257], [1.15, 9.013, 8.418], [9.612, 5.137, 13.75], [6.183, 6.442, 9.188], [2.187, 6.271, 7.91], [1.232, 6.096, 15.334], [2.876, 3.221, 10.718], [5.723, 0.973, 8.198], [9.582, 8.327, 9.794], [2.551, 0.077, 9.946], [6.803, 7.678, 8.27], [1.872, 5.429, 5.444], [10.202, 9.527, 8.902], [5.679, 7.827, 7.101], [1.565, 2.28, 10.9], [5.149, 3.364, 6.171], [10.038, 2.383, 5.777], [9.385, 9.998, 7.62], [8.171, 4.303, 7.598], [5.798, 0.552, 6.616], [4.018, 2.384, 9.941], [9.48, 3.697, 8.347], [8.848, 3.365, 5.237], [8.108, 1.484, 11.553], [4.233, 8.568, 6.906], [8.154, 8.383, 10.547], [9.091, 3.233, 9.84], [7.244, 10.468, 6.236], [8.555, 5.945, 5.466], [9.135, 7.288, 6.186], [3.464, 3.779, 12.133], [5.334, 2.372, 8.998], [8.223, 7.359, 7.545], [0.26, 7.228, 6.364], [1.817, 6.752, 6.399], [8.934, 8.699, 5.384], [7.974, 0.238, 12.532], [0.821, 1.66, 23.044], [6.906, 5.219, 19.567], [3.416, 3.41, 21.96], [1.531, 8.534, 19.34], [8.664, 6.91, 21.936], [5.819, 6.842, 19.453], [2.299, 5.159, 21.664], [8.007, 10.421, 19.669], [7.544, 5.161, 21.652], [4.088, 3.086, 17.99], [4.786, 3.414, 23.433], [7.228, 10.405, 23.47], [6.08, 1.659, 23.056], [2.795, 6.922, 19.897], [3.416, 6.912, 21.957], [6.712, 2.25, 15.883], [8.662, 10.41, 21.935], [1.973, 3.408, 23.481], [3.279, 1.878, 16.34], [5.712, 3.539, 19.231], [5.316, 9.006, 17.653], [6.081, 5.16, 23.053], [10.031, 3.41, 23.411], [0.825, 5.158, 23.046], [2.547, 9.204, 17.865], [-0.077, 1.346, 18.347], [4.444, 5.188, 14.198], [4.826, 1.666, 21.474], [4.826, 8.66, 21.473], [7.23, 6.91, 23.467], [1.971, 6.911, 23.473], [5.465, 10.484, 19.727], [7.545, 8.66, 21.649], [10.073, 1.664, 21.455], [8.204, 3.281, 19.903], [0.086, 3.845, 16.628], [10.074, 8.664, 21.456], [5.013, 7.826, 11.183], [3.07, 1.376, 18.616], [6.082, 8.658, 23.051], [9.271, 6.989, 18.055], [7.229, 3.411, 23.469], [0.825, 8.661, 23.044], [2.638, 4.594, 17.461], [3.414, 10.413, 21.956], [4.785, 10.413, 23.428], [8.336, 6.88, 19.886], [1.97, 10.411, 23.477], [3.914, 10.488, 17.242], [0.611, 6.486, 18.601], [6.629, 1.632, 19.419], [6.925, 0.304, 15.77], [10.032, 6.911, 23.411], [4.785, 6.912, 23.433], [8.283, 5.074, 18.057], [6.403, 8.755, 19.579], [1.588, 10.342, 20.173], [1.893, 5.181, 19.391], [7.681, 8.447, 17.755], [9.446, 3.323, 18.172], [8.662, 3.411, 21.936], [1.436, 1.722, 19.642], [2.298, 1.663, 21.661], [10.073, 5.159, 21.458], [3.081, 3.513, 19.827], [2.3, 8.664, 21.663], [4.824, 5.165, 21.474], [5.461, 1.527, 17.666], [10.029, 10.416, 23.41], [7.544, 1.66, 21.658], [1.324, 10.019, 14.73], [9.113, 10.404, 17.853], [6.435, 8.376, 14.859], [5.262, 2.34, 14.495], [8.081, 3.081, 14.716], [9.568, 9.8, 16.106], [5.886, 10.042, 14.579], [3.055, 1.312, 13.315], [10.118, 6.5, 14.724], [5.738, 5.261, 15.349], [3.518, 2.314, 14.651], [10.123, 9.615, 14.493], [1.048, 10.424, 12.091], [4.281, 10.128, 15.261], [9.125, 6.814, 16.102], [10.125, 7.995, 13.802], [2.296, 10.264, 13.313], [0.502, 3.644, 19.432], [7.98, 1.887, 17.679], [5.774, 6.448, 16.626], [6.42, 10.615, 13.039], [6.358, 8.081, 16.573], [1.559, 4.498, 15.969], [10.163, 8.856, 18.587], [5.553, 3.93, 16.519], [2.323, 3.63, 14.669]]}, "run_times": ["melt and quench of 2 cells with the learned potential PET-MAD, 64 runs (168 atoms): 2,081 to 5,471 s each on 4 vCPUs (AMD EPYC, Intel Xeon).", "r²SCAN relaxation, 127 runs (168 atoms): 105 to 749 s each on 16 vCPUs (AMD EPYC, Intel Xeon).", "HSE06 single point, 4 runs (168 atoms): 431 to 1,491 s each on 16 vCPUs (AMD EPYC, Intel Xeon)."]}